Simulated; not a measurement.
{"material": "amorphous SiO₂/largely crystalline HfO₂ with an oxide layer of Pr", "family": "dipole layers between amorphous silica and largely crystalline hafnia", "design": {"dopant": "Pr", "codopant": null, "share": 50}, "added_cations_1e14_per_cm2": {"Pr": 7.26}, "method": "Learned potentials made this structure. NEP89 quenched the two films, and PET-MAD relaxed them, and then, with every mass set to 25 u, melted the middle of the stack at 5000 K, held it at 3200 K for 4.5 ps, cooled it to 1400 K in 9 ps and then to 100 K, and relaxed it. r²SCAN in our DFT code at 500 eV (PAW, Γ point, dipole correction) then relaxed it for up to 12 steps, towards 0.12 eV/Å. Atoms tagged 0 stayed where the potentials put them, and those tagged 2 moved as one body. The undoped stacks' and crystalline oxides' values were calculated beforehand in our DFT code, with the same PAW files. A threshold shift is the vacuum step of a blank, which is the same stack with a layer of HfO₂, less this stack's. The learned potential is poor for open 4f shells, so it melted La in place of Pr, and only the DFT relaxation tells the two apart. There Pr is trivalent, with its 4f electrons held in the core, so their levels are left out of the gap.", "check_against_measurements": "This method missed its check: for six elements, differences between mean shifts were 0.32 V off, where 0.25 was allowed and predicting no change gives 0.44. That supports a large change's direction, and not its size. The other quantities are unchecked. No measured shift was compared for Pr.", "limits": "There is no silicon channel, gate metal or fixed charge, and the layer was put at the interface by hand. The potentials have no explicit long-range electrostatics. PET-MAD's energies favour large dipoles more than r²SCAN's do, so it probably exaggerates differences between layers. The slab's free faces can set its gap. The melt's height is fixed by an assumed volume for each oxide, which the added thickness mostly repeats.", "note": "This is one small glass. Its step scatters from glass to glass by 0.6 to 1.2 V, depending on the layer, so only the mean of many is a prediction. A state's shares are as our DFT code divides it among the atoms, and another division would give other shares.", "caution": "Some of these results are doubtful; see the notes after them.", "zero_of_the_shifts": "The blank only adds HfO₂ to HfO₂, which should shift nothing, yet its vacuum step lies 0.26 ± 0.05 V from that of the stack with no layer, for an unknown cause. So the zero of these shifts is unsure by about that much, and those from the blank were mostly more negative than the measured ones.", "threshold_shift_of_all_cells_V": {"mean": -0.682, "standard_error": 0.071, "cells": 128, "mean_from_the_stack_with_no_layer": -0.417}, "r2SCAN": {"vacuum_step_hafnia_less_silica_eV": -1.092, "slab_gap_eV": 4.332, "highest_filled_state_shares": {"O": 0.94, "Si": 0.0, "Hf": 0.03, "Pr": 0.03}, "lowest_empty_state_shares": {"O": 0.46, "Si": 0.0, "Hf": 0.53, "Pr": 0.01}, "threshold_shift_V": -0.73, "largest_force_left_eV_per_angstrom": 0.07, "dopants": {"Pr": {"effective_coordination_number": 5.44, "oxygen_bond_angstrom": 2.42, "share_of_its_oxygens_on_Si": 0.53, "share_of_its_oxygens_on_Hf": 0.5}}, "Si_O_Si_bridges": 41, "oxygens_on_one_Si": 15, "O_O_bonds": 0}, "structure_from_the_learned_potentials": {"cell_angstrom": [10.5, 10.5, 29.0], "elements": "O O Si O O O O O O Si Si Si Si O O Si O Si O O O Si Si O O Si O O Si O O O O Si O Si Si O O Si O O O O O O O O Si O O O Si O O O O Si Si Si Si O Si Si O O O O O Si O O Hf O O Hf O Hf Hf O O O Hf Hf O O Hf O Hf O Hf O O O Hf O Hf O O O O O Hf O O O O O O O O O O O O O O O O Hf O O Hf Hf O O O Hf O O Hf Hf O O O Hf O O Hf Hf O Hf Hf Hf O O O Pr Pr O O O Pr Pr O O Pr O Pr O O Pr O Pr", "tags": "11001001010010001110111011101010100111100110100101100101011000010011101021212121212121112222221211111221222211121111211111121122221122221221212211111111111111111111", "positions_angstrom": [[8.03, 1.292, 11.559], [4.317, 8.622, 9.658], [0.344, 5.976, 5.985], [9.718, 9.804, 5.174], [3.05, 10.493, 11.129], [4.152, 6.838, 7.672], [7.251, 0.693, 5.058], [4.096, 2.11, 9.833], [0.529, 8.757, 7.293], [6.781, 0.577, 12.436], [0.458, 9.596, 8.665], [3.5, 6.407, 6.245], [5.821, 2.411, 14.65], [6.832, 5.11, 6.535], [0.654, 3.058, 7.717], [5.507, 4.121, 6.404], [7.073, 0.077, 9.48], [9.666, 8.12, 10.762], [7.962, 5.668, 8.917], [6.113, 8.684, 7.678], [0.877, 2.382, 10.412], [5.255, 3.208, 9.494], [8.816, 5.91, 10.276], [4.323, 5.068, 5.788], [10.123, 8.858, 12.091], [2.987, 8.965, 10.537], [5.07, 4.299, 10.719], [5.189, 3.599, 7.912], [0.231, 2.068, 8.985], [5.562, 2.706, 5.532], [7.168, 2.655, 15.716], [8.28, 10.356, 7.261], [2.934, 2.265, 12.279], [6.818, 10.139, 7.945], [4.544, 0.043, 5.142], [0.708, 2.835, 15.243], [3.188, 0.805, 14.909], [7.087, 1.303, 13.886], [9.636, 9.216, 9.544], [5.759, 1.071, 5.695], [3.595, 9.379, 7.292], [6.444, 5.701, 12.574], [5.38, 1.08, 11.805], [9.48, 6.137, 6.915], [5.865, 3.4, 13.282], [8.721, 3.647, 7.266], [3.735, 7.748, 5.283], [1.668, 9.054, 9.597], [0.486, 8.895, 5.658], [9.136, 1.891, 9.243], [2.828, 7.936, 11.724], [1.92, 6.02, 6.463], [4.563, 8.34, 8.096], [6.756, 2.68, 9.709], [1.916, 9.595, 5.214], [8.224, 7.287, 11.048], [0.292, 7.362, 5.089], [5.242, 4.652, 12.339], [3.865, 1.393, 11.3], [8.717, 0.44, 5.79], [3.476, 9.358, 5.664], [0.119, 4.393, 5.507], [10.071, 3.192, 6.501], [7.776, 1.478, 9.946], [9.642, 1.796, 5.788], [0.574, 0.648, 8.289], [3.748, 5.075, 12.815], [0.159, 2.568, 13.744], [9.825, 10.465, 14.722], [8.234, 5.179, 7.402], [6.9, 9.52, 12.491], [5.866, 0.78, 7.291], [6.716, 5.912, 22.415], [7.732, 8.249, 19.166], [4.967, 7.025, 22.124], [8.274, 4.441, 19.83], [6.715, 4.539, 23.887], [1.574, 9.684, 19.8], [1.468, 3.248, 23.515], [5.234, 6.934, 18.137], [3.218, 4.539, 23.886], [6.915, 0.598, 20.301], [8.467, 8.498, 23.511], [4.991, 0.753, 19.67], [1.47, 9.753, 21.928], [2.259, 2.155, 15.404], [5.935, 7.681, 19.758], [8.831, 0.564, 17.918], [3.216, 5.912, 22.413], [3.216, 9.789, 23.887], [10.217, 0.665, 22.411], [10.217, 4.541, 23.888], [3.217, 2.098, 23.942], [6.717, 7.348, 23.94], [3.089, 6.601, 18.176], [1.468, 4.503, 21.931], [1.285, 4.574, 19.782], [1.77, 3.003, 18.463], [8.96, 4.544, 11.072], [2.756, 8.251, 19.284], [10.258, 0.614, 20.24], [8.465, 4.503, 21.932], [8.467, 3.248, 23.515], [2.993, 7.617, 16.466], [10.217, 2.1, 23.939], [3.216, 7.348, 23.938], [4.967, 1.776, 22.125], [10.217, 7.351, 23.939], [6.79, 5.951, 20.337], [0.991, 4.359, 15.688], [1.266, 0.192, 18.095], [8.465, 9.753, 21.927], [8.556, 5.737, 14.71], [9.97, 3.301, 19.574], [5.259, 9.499, 18.922], [2.963, 5.625, 20.159], [8.466, 7.027, 22.124], [7.229, 9.747, 15.885], [5.391, 7.711, 14.658], [9.802, 6.947, 18.488], [6.965, 3.411, 18.89], [3.12, 0.535, 20.319], [8.571, 10.023, 19.676], [6.716, 0.662, 22.414], [4.659, 1.917, 18.165], [10.125, 5.779, 20.288], [10.216, 9.791, 23.881], [1.468, 8.498, 23.511], [4.966, 9.75, 21.93], [1.468, 1.78, 22.124], [0.027, 6.022, 15.008], [3.384, 2.957, 17.14], [4.968, 4.501, 21.929], [6.718, 2.098, 23.941], [6.718, 9.789, 23.886], [4.967, 8.496, 23.513], [1.129, 7.539, 14.433], [8.467, 1.779, 22.123], [3.216, 0.662, 22.415], [8.347, 0.782, 15.749], [1.466, 7.028, 22.123], [0.035, 1.748, 18.402], [10.216, 5.913, 22.415], [4.968, 3.247, 23.513], [3.851, 4.76, 17.594], [2.261, 10.364, 13.993], [4.686, 1.173, 14.45], [1.643, 4.158, 11.792], [7.399, 7.687, 13.595], [10.22, 2.165, 16.371], [1.11, 5.924, 18.237], [3.337, 0.006, 16.294], [0.54, 0.41, 12.537], [6.366, 4.574, 17.135], [8.416, 5.55, 18.135], [0.222, 5.203, 13.178], [5.149, 9.004, 16.536], [10.27, 8.678, 19.433], [8.44, 4.002, 13.153], [10.068, 7.446, 16.601], [4.818, 3.312, 15.675], [1.076, 9.239, 16.02], [10.302, 6.682, 10.154], [3.338, 7.201, 13.779]]}, "structure_after_r2SCAN": {"cell_angstrom": [10.5, 10.5, 29.0], "elements": "O O Si O O O O O O Si Si Si Si O O Si O Si O O O Si Si O O Si O O Si O O O O Si O Si Si O O Si O O O O O O O O Si O O O Si O O O O Si Si Si Si O Si Si O O O O O Si O O Hf O O Hf O Hf Hf O O O Hf Hf O O Hf O Hf O Hf O O O Hf O Hf O O O O O Hf O O O O O O O O O O O O O O O O Hf O O Hf Hf O O O Hf O O Hf Hf O O O Hf O O Hf Hf O Hf Hf Hf O O O Pr Pr O O O Pr Pr O O Pr O Pr O O Pr O Pr", "tags": "11001001010010001110111011101010100111100110100101100101011000010011101021212121212121112222221211111221222211121111211111121122221122221221212211111111111111111111", "positions_angstrom": [[8.019, 1.285, 11.528], [4.306, 8.651, 9.652], [0.344, 5.976, 5.985], [9.718, 9.804, 5.174], [2.968, 10.59, 11.034], [4.152, 6.838, 7.672], [7.251, 0.693, 5.058], [4.086, 2.171, 9.818], [0.529, 8.757, 7.293], [6.743, 0.627, 12.405], [0.458, 9.596, 8.665], [3.5, 6.407, 6.245], [5.77, 2.616, 14.511], [6.832, 5.11, 6.535], [0.654, 3.058, 7.717], [5.507, 4.121, 6.404], [7.058, 0.083, 9.475], [9.709, 8.127, 10.766], [7.989, 5.68, 8.919], [6.113, 8.684, 7.678], [0.829, 2.382, 10.421], [5.257, 3.244, 9.479], [8.863, 5.898, 10.275], [4.323, 5.068, 5.788], [10.17, 8.917, 12.055], [2.988, 9.022, 10.542], [5.073, 4.43, 10.588], [5.189, 3.599, 7.912], [0.213, 2.068, 8.975], [5.562, 2.706, 5.532], [7.134, 2.956, 15.496], [8.28, 10.356, 7.261], [2.897, 2.339, 12.246], [6.818, 10.139, 7.945], [4.544, 0.043, 5.142], [0.773, 3.029, 15.037], [3.165, 0.92, 14.829], [7.05, 1.447, 13.802], [9.628, 9.201, 9.523], [5.759, 1.071, 5.695], [3.595, 9.379, 7.292], [6.395, 5.761, 12.522], [5.315, 1.072, 11.789], [9.48, 6.137, 6.915], [5.791, 3.439, 13.049], [8.721, 3.647, 7.266], [3.735, 7.748, 5.283], [1.655, 9.025, 9.604], [0.486, 8.895, 5.658], [9.118, 1.885, 9.203], [2.908, 8.073, 11.797], [1.92, 6.02, 6.463], [4.563, 8.34, 8.096], [6.747, 2.698, 9.72], [1.916, 9.595, 5.214], [8.277, 7.27, 11.073], [0.292, 7.362, 5.089], [5.178, 4.739, 12.202], [3.822, 1.459, 11.27], [8.717, 0.44, 5.79], [3.476, 9.358, 5.664], [0.119, 4.393, 5.507], [10.071, 3.192, 6.501], [7.762, 1.488, 9.926], [9.642, 1.796, 5.788], [0.574, 0.648, 8.289], [3.666, 5.15, 12.654], [0.273, 2.764, 13.518], [9.864, 10.736, 14.601], [8.234, 5.179, 7.402], [6.846, 9.576, 12.546], [5.866, 0.78, 7.291], [6.682, 6.265, 22.156], [7.736, 8.591, 18.956], [4.934, 7.379, 21.865], [8.153, 4.765, 19.542], [6.681, 4.892, 23.628], [1.56, 10.064, 19.526], [1.435, 3.602, 23.256], [5.218, 7.309, 17.95], [3.184, 4.892, 23.627], [6.89, 0.973, 20.048], [8.434, 8.852, 23.252], [4.972, 1.141, 19.379], [1.436, 10.107, 21.669], [2.248, 2.267, 15.301], [5.909, 8.065, 19.556], [8.788, 0.93, 17.694], [3.182, 6.265, 22.153], [3.183, 10.142, 23.628], [10.184, 1.019, 22.152], [10.183, 4.895, 23.629], [3.184, 2.452, 23.682], [6.684, 7.701, 23.681], [3.064, 6.903, 17.968], [1.435, 4.856, 21.672], [1.201, 4.918, 19.521], [1.738, 3.362, 18.223], [9.025, 4.515, 11.036], [2.71, 8.622, 18.984], [10.229, 1.005, 19.988], [8.432, 4.857, 21.673], [8.434, 3.601, 23.255], [2.985, 7.824, 16.221], [10.184, 2.453, 23.68], [3.183, 7.701, 23.678], [4.934, 2.13, 21.865], [10.184, 7.704, 23.68], [6.755, 6.319, 20.098], [1.218, 4.542, 15.444], [1.187, 0.523, 17.813], [8.432, 10.106, 21.668], [8.392, 5.79, 14.857], [9.896, 3.676, 19.282], [5.276, 9.869, 18.68], [2.904, 5.959, 19.904], [8.433, 7.381, 21.864], [7.261, 9.933, 15.774], [5.455, 7.572, 14.73], [9.692, 7.334, 18.323], [6.848, 3.787, 18.575], [3.11, 0.891, 20.057], [8.548, 10.391, 19.443], [6.683, 1.016, 22.155], [4.538, 2.191, 17.824], [10.081, 6.145, 20.042], [10.183, 10.145, 23.621], [1.435, 8.852, 23.252], [4.933, 10.103, 21.671], [1.435, 2.133, 21.865], [-0.045, 6.144, 15.03], [3.355, 3.382, 16.873], [4.934, 4.854, 21.67], [6.684, 2.451, 23.681], [6.684, 10.142, 23.627], [4.934, 8.849, 23.254], [1.099, 7.548, 14.36], [8.433, 2.132, 21.864], [3.183, 1.016, 22.156], [8.324, 0.988, 15.575], [1.433, 7.381, 21.863], [0.001, 2.109, 18.142], [10.183, 6.267, 22.156], [4.934, 3.6, 23.254], [3.932, 5.146, 17.334], [2.243, 10.519, 13.866], [4.69, 1.324, 14.493], [1.462, 4.199, 11.837], [7.367, 7.67, 13.527], [10.154, 2.551, 16.119], [1.051, 6.255, 17.963], [3.266, 0.034, 16.152], [0.571, 0.536, 12.383], [6.413, 5.028, 16.71], [8.346, 5.914, 17.91], [-0.079, 5.355, 13.208], [5.154, 9.214, 16.362], [10.248, 9.063, 19.224], [8.333, 4.121, 13.171], [9.944, 7.752, 16.422], [4.778, 3.654, 15.395], [1.069, 9.406, 15.821], [10.345, 6.682, 10.152], [3.341, 7.172, 13.814]]}, "notes_on_the_results": {"known_limit": "Where our DFT code holds a lanthanide's 4f shell in the core, it uses pslibrary's PAW files with an added f projector. That projector was set by agreement with VASP, so a repeat in VASP isn't wholly independent. "}, "run_times": ["melt and quench of 2 cells with the learned potential PET-MAD, 64 runs (164 atoms): 1,977 to 4,476 s each on 4 vCPUs (AMD EPYC, Intel Xeon).", "r²SCAN relaxation in our DFT code, 128 runs (164 atoms): 141 to 1,120 s each on 16 vCPUs (AMD EPYC, Intel Xeon).", "HSE06 single point in our DFT code, 4 runs (164 atoms): 504 to 854 s each on 16 vCPUs (AMD EPYC, Intel Xeon)."]}